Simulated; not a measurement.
{"formula": "Sr5Sn2Bi2", "space_group": "Cmce", "property": "orbital make-up of the electronic states", "method": {"name": "r²SCAN+rVV10, with Löwdin's projections of the states", "program": "our DFT code", "known_error": "In our tests on 61 crystals, our DFT code and VASP agreed within 0.05 eV on a centre and 1 point on a share nine times in ten, but another choice of orbitals often changes a share by 10 to 60% of itself, and typically moves a centre by 0.1 eV, or by 0.3 for an early metal's d and 0.7 for a metal's p."}, "notes": ["Our DFT code projects the states on free atoms' orbitals, made orthogonal by Löwdin's method, and our own script averages over energy, so counts and shares are approximate.", "A shell's centre is the mean energy of the middle 80% of its filled states, over all its element's atoms, and its marks are the means around their 10% and 90% points. Its count includes its share of the bonds, so a formally empty shell has one too.", "Energies are from the Fermi level, and states are counted down to −17 eV. A shell may have gaps between its marks, so its centre is a mean and needn't be a level. Weight in a distant band can pull a mark far out, and the centre too.", "Densities of states are of both spins, and are converged to about 5%, except beside narrow peaks and in dips. Those at the Fermi level are averaged over about 0.1 eV, so beside a steep edge they take in its tail.", "The rest of the states lies in shells that aren't named, such as most elements' outer s, or in no orbital, as between the atoms. Most metals' empty p shells aren't projected on, so their neighbours' counts and shares take in part of that weight.", "The empty d shell of Sr is projected on for the shares, and not for the counts.", "The d shell of Sr is wide enough to take in part of the neighbours' states, so its weight at the Fermi level can be too high.", "These states are calculated without spin–orbit coupling, which would split Bi 6p and Sn 5p."], "caution": "The crystal's structure or ground state is in some doubt; see the notes after the results.", "values": {"filled_shells": {"Sn 5s": {"electrons_per_atom": 1.7, "centre_eV": -6.81, "lower_mark_eV": -8.1, "upper_mark_eV": -4.5}, "Sn 5p": {"electrons_per_atom": 3.6, "centre_eV": -1.41, "lower_mark_eV": -3.3, "upper_mark_eV": -0.3}, "Bi 6s": {"electrons_per_atom": 1.8, "centre_eV": -9.85, "lower_mark_eV": -10.0, "upper_mark_eV": -9.6}, "Bi 6p": {"electrons_per_atom": 4.8, "centre_eV": -1.23, "lower_mark_eV": -2.3, "upper_mark_eV": -0.4}}, "states_at_the_fermi_level_per_eV_per_atom": 0.18, "mean_states_per_eV_per_atom_in_ranges_from_the_fermi_level": {"−1.5 to 0 eV": 0.91, "−0.3 to 0 eV": 0.66, "0 to 0.3 eV": 0.27, "0 to 1.5 eV": 0.22}, "shares_at_the_fermi_level_percent": {"Bi 6p": 41, "Sr 4d": 28, "Sn 5p": 27, "the rest": 4}, "states_at_the_fermi_level_per_eV_per_atom_of_its_element": {"Sr 4d": 0.087, "Sn 5s": 0.001, "Sn 5p": 0.21, "Bi 6s": 0.001, "Bi 6p": 0.32}}, "structure": {"cell": {"a": 17.223, "b": 8.798, "c": 8.769}, "sites": [["Sr", "4a", 0, 0, 0], ["Sr", "16g", 0.1437, 0.1731, 0.3299], ["Sn", "8f", 0, 0.1133, 0.6141], ["Bi", "8d", 0.1991, 0, 0]], "relaxed_in": "r²SCAN+rVV10", "starting_structure": "a calculated one from the Alexandria database"}, "ground_state": {"method": "r²SCAN+rVV10", "program": "our DFT code", "energy_above_hull_meV_per_atom": 48, "magnetic_order": "antiferromagnetic"}, "notes_on_the_results": {"notes": ["Within 1.5 eV of the Fermi level the density of states, per eV and atom and averaged over about 0.1 eV, is highest (1.17) at −1.25 eV. It stays above half of that from −1.98 to −0.12 eV, which reaches beyond those 1.5 eV. Unaveraged, it is under 0.002, as in a gap or a very light band, from about +0.48 to +1.22 eV.", "The remaining notes are on the crystal's structure and ground state.", "DFT often gives a metal weak moments that the real one lacks, so this one's may not be real.", "The ground state's bands, in r²SCAN+rVV10, touch or overlap only slightly, and that functional can close a real gap.", "Spin–orbit coupling takes the ground state's density of states at the Fermi level from 0.18 to 0.36 per eV per atom."]}, "run_times": {"this_property": ["Our DFT code, r²SCAN+rVV10 single point with density of states, 2 runs (36 atoms, 48 k-points, 256-point k-mesh for the density of states, spin-polarised): 5.4 to 10 min each on 16 vCPUs.", "Of these, the runs added for the analysis of the shells (methods run: r²SCAN+rVV10) used 86 vCPU-minutes.", "Of these, the runs added for the analysis of the Fermi level (methods run: r²SCAN+rVV10) used 2.7 vCPU-hours.", "A calculation may also rest on runs that weren't added for it."]}}